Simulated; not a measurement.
{"formula": "Sr4As2Te", "space_group": "Fd-3m", "property": "lattice thermal conductivity", "of": {"temperature_K": 300}, "method": {"name": "the phonons' Boltzmann equation with three-phonon, four-phonon and isotope scattering, and wave-like tunnelling between branches, on forces from r²SCAN+rVV10", "program": "The DFT code, phono3py 4.13 and FourPhonon 1.3, with our own scripts for the force constants", "known_error": "In our test of r²SCAN near 300 K on 44 crystals that are bonded in three dimensions, it lay typically 13% above single crystals' measured values and 50% above polycrystals', and one in ten was off by a factor of 2."}, "notes": ["The crystal is taken as perfectly ordered, and any mixing of its elements on one kind of site, as in a solid solution, would usually lower the conductivity, and greatly if their masses differ widely.", "The conductivity is a mean over directions, for the perfect lattice as it is at 0 K, whether or not that survives to this temperature.", "The force constants were fitted to the forces in 44 randomly displaced supercells, with Born charges found by perturbation theory with r²SCAN.", "The strongest bonds set the cubic forces' share, which says little of a loosely held atom.", "The carriers' medians are weighted by the heat that each mode carries, and that of the free path needn't be the product of the other two. These medians follow whichever modes still carry the heat, so more scattering can raise them.", "Branches are counted from the lowest at each wavevector.", "The phonons' mesh has 729 wavevectors, and a listed mode's share of the heat is that of all its equivalent wavevectors together. The modes nearest Γ also stand for the longer waves that the mesh misses, so their shares, and those of the lowest frequencies, depend on the mesh.", "Tunnelling between branches is in the conductivity, and is left out of the shares of the heat and of the medians.", "Wavevectors q are in the reciprocal axes of the conventional cell.", "The values leave out spin–orbit coupling.", "The remaining notes are on the crystal's structure and ground state.", "The gap in r²SCAN+rVV10 is typically 20 to 30% too narrow, by our tests."], "values": {"conductivity_W_per_m_K": 2.1, "isotopically_pure_conductivity_W_per_m_K": 2.1, "conductivity_in_100_nm_grains_W_per_m_K": 1.5, "frequency_below_which_heat_is_carried_in_100_nm_grains_cm-1": {"50%": 46, "90%": 99}, "percent_of_heat_by_the_lowest_three_branches_in_100_nm_grains": 46, "lattice_thermal_diffusivity_mm2_per_s": 2.2, "isochoric_heat_capacity_MJ_per_m3_K": 0.98, "heat_carriers": {"median_free_path_nm": 26, "median_speed_km_per_s": 1.6, "median_lifetime_ps": 15, "percent_of_heat_capacity_that_carries_half_the_heat": 2.1}, "frequency_below_which_heat_is_carried_cm-1": {"50%": 30, "90%": 88}, "percent_of_heat_by_frequency_cm-1": {"0 to 20": 32, "20 to 40": 28, "40 to 60": 12, "60 to 80": 13, "80 to 100": 7, "100 to 120": 4, "over 120": 3}, "percent_of_heat_by_branch": {"1": 16, "2": 23, "3": 21, "4": 1, "5": 6, "6": 3, "7 to 42": 30}, "modes_that_carry_the_most_heat": [{"branch": 3, "at": "q = (1/9, 1/9, 1/9)", "equivalent_wavevectors": 8, "frequency_cm-1": 17, "speed_km_per_s": 3.5, "lifetime_ps": 84, "percent_of_heat": 7.6}, {"branch": 3, "at": "q = (1/3, 1/9, 1/9)", "equivalent_wavevectors": 24, "frequency_cm-1": 30, "speed_km_per_s": 3.1, "lifetime_ps": 24, "percent_of_heat": 3.7}, {"branch": 3, "at": "q = (2/9, 2/9, 0)", "equivalent_wavevectors": 12, "frequency_cm-1": 26, "speed_km_per_s": 3.1, "lifetime_ps": 32, "percent_of_heat": 2.8}, {"branch": 3, "at": "q = (2/9, 0, 0)", "equivalent_wavevectors": 6, "frequency_cm-1": 17, "speed_km_per_s": 3.0, "lifetime_ps": 51, "percent_of_heat": 2.5}, {"branch": 2, "at": "q = (2/9, 2/9, 0)", "equivalent_wavevectors": 12, "frequency_cm-1": 14, "speed_km_per_s": 1.7, "lifetime_ps": 90, "percent_of_heat": 2.4}, {"branch": 1, "at": "q = (1/3, 1/9, 1/9)", "equivalent_wavevectors": 24, "frequency_cm-1": 13, "speed_km_per_s": 1.8, "lifetime_ps": 43, "percent_of_heat": 2.3}, {"branch": 2, "at": "q = (2/9, 0, 0)", "equivalent_wavevectors": 6, "frequency_cm-1": 10, "speed_km_per_s": 1.7, "lifetime_ps": 150, "percent_of_heat": 2.2}, {"branch": 1, "at": "q = (2/9, 0, 0)", "equivalent_wavevectors": 6, "frequency_cm-1": 10, "speed_km_per_s": 1.7, "lifetime_ps": 150, "percent_of_heat": 2.2}], "heat_capacity_weighted_anharmonic_linewidth_percent_of_frequency": 1.4, "cubic_forces_at_classical_thermal_displacements_percent_of_harmonic": 22, "four_phonon_percent_of_heat_carrying_phonons_scattering": 6, "tunnelling_percent_of_conductivity": 8}, "structure": {"origin_choice": 2, "cell": {"a": 13.2}, "sites": [["Sr", "32e", 0.2333, 0.2333, 0.2333], ["As", "16c", 0, 0, 0], ["Te", "8b", 0.375, 0.375, 0.375]], "relaxed_in": "r²SCAN+rVV10", "starting_structure": "a calculated one from the Alexandria database"}, "ground_state": {"method": "r²SCAN+rVV10", "program": "dft", "energy_above_hull_meV_per_atom": 102, "magnetic_order": "none"}, "notes_on_the_results": {"notes": ["The conductivity would be 6% higher without four-phonon scattering, and 3% lower in the relaxation-time approximation.", "Our own correction for the longest sound waves, which phono3py's mesh samples poorly, gives 8% of the conductivity.", "The grains' walls are taken to scatter every phonon. The conductivity in grains includes 0.16 W/(m K) of tunnelling, which was calculated again with the walls' scattering added to the modes' widths.", "Tunnelling isn't calculated again for the mean values without four-phonon scattering and with one isotope of each element, but is held at 0.18 W/(m K).", "By the fitted force constants, the lowest optical mode at Γ is 47 cm⁻¹, with 59% of its kinetic energy on Sr and 41% on As; and the lowest mode of the waves that double the cell, at L, is 22 cm⁻¹, moving the atoms mostly across the wavevector, with 59% of its kinetic energy on Sr, 25% on As and 16% on Te. Under 40 cm⁻¹ the fit can be off by tens of cm⁻¹, and can hide a weak instability. A mode can be low because its atoms are heavy, so these shares needn't show which atom is held most loosely.", "A separate calculation of its harmonic spectrum, by frozen waves, found no imaginary mode at its own wavevectors.", "The remaining notes are on the crystal's structure and ground state.", "The crystal's relaxation began in space group I4_1/amd with 14 atoms in the primitive cell, and ended within 0.03 Å of the higher symmetry of space group Fd-3m."]}, "run_times": {"this_property": ["Drawing of randomly displaced supercells: 1 s on 4 vCPUs (AMD EPYC).", "r²SCAN+rVV10 single point, 48 runs: from 7 s (42 atoms, 4 k-points) to 67 s (70 atoms, 9 k-points) on 16 vCPUs (AMD EPYC), summing to 17 min.", "r²SCAN DFPT permittivity and Born charges with their ground state (14 atoms, 3×3×3 k-mesh, further k-points of its own for the field's response): 28 s on 16 vCPUs (AMD EPYC).", "phono3py and FourPhonon, phonon Boltzmann transport with three-phonon scattering and randomly sampled four-phonon processes, after a fit of force constants to given forces (14 atoms, 729 three-phonon q-points): 1.8 min on 16 vCPUs (AMD EPYC).", "Together these used 5.1 vCPU-hours."]}}